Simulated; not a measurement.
{"property": "migration barrier of a dopant or an impurity", "host": "C", "host_structure": "diamond-cubic", "guest": "Au", "defect": "interstitial Au", "charge": 1, "unpaired_electrons": 0, "choice_of_charge": "A rough first look in r²SCAN tried the charges +3, +1, 0 and −1. This one was taken as the lowest of those over part of the gap. It needn't be the stable one at a given Fermi level.", "definition": "The highest point of the lowest path that was found on which the guest can travel without end in at least one direction, counted from the defect's lowest form (a form is a relaxed local minimum), at a fixed charge and spin. As for diffusion in equilibrium, the path needn't pass through that form, though a guest that starts there has to get out of it first. The guest may take a host atom's site while that atom stays beside it (within 3.3 Å for the lowest form, unless the path has a lower one, and about 4.7 Å on the way, or 0.3 Å more in the larger cell). It leaves out the energy to form the defect, and any trapping at others.", "method": "Plane-wave PAW DFT in our DFT code, on the host's r²SCAN lattice, with the supercell fixed and all atoms free. Forms were relaxed from many starts and joined by climbing-image elastic bands, in r²SCAN at 420 eV, in 128 sites with one mean-value k-point. The search then went on from its low forms and hops in 432 sites with the Γ point. In all it took 295 relaxations and 436 bands in r²SCAN. r²SCAN's barrier is from single points on the deciding structures, at 520 eV with one mean-value k-point. HSE06's adds to each of those the change from r²SCAN to HSE06 in the 128-site cell, where both relaxed the forms and the bands. HSE06 had no search of its own. The barrier has no spin polarisation. Single points at 420 eV, with the searches' k-points, then tested the lowest form and the highest saddle against r²SCAN's triplet and, if that lay under 2.5 eV above, against a start with opposite spins. Warnings about magnetism can come from those. A charged cell has a uniform background, and no correction, which would nearly cancel in a barrier. There is no zero-point, thermal, spin–orbit or added dispersion term.", "known_errors": "Against measured barriers of interstitials, r²SCAN missed 13 in covalent semiconductors, mostly silicon, by 0.11 eV on average (at worst 0.75 too low); 5 of H, Li and He in TiO₂, SnO₂ and In₂O₃ by 0.42 eV on average (at worst 1.15 too low); and 10 loosely measured ones, most in nitrides, by 0.43 eV on average (at worst 1.15 too low). HSE06 did about as well. None was of a halogen or in HfO₂, ZrO₂ or Al₂O₃, and a measured barrier can include trapping or be along a harder direction. The search can miss a lower form or path. A second one, with other random starts and twice the effort, moved 3 of 97 barriers by over 0.1 eV. VASP, on the same structures, came within 0.02 eV of 18 r²SCAN barriers of closed-shell defects in hosts with a gap, on average, and 0.11 at worst.", "migration_barrier_eV": {"r2SCAN": 5.06, "HSE06": 5.07}, "r2SCAN_barrier_is_for_travel": "in all three dimensions", "directions": {"about": "These are r²SCAN's as relaxed, and those by extent count from form A. Directions and planes are in the conventional cell, and stand for their equivalents, which together may span more dimensions than one path does. All but the lowest had a lighter search, and so are upper bounds.", "r2SCAN_barriers_by_extent_of_travel_eV": {"in all three dimensions": 5.02}, "if_it_never_rests_on_a_host_site": {"r2SCAN_barrier_eV": 6.14, "from_a_form_whose_r2SCAN_energy_is_eV": 0.8, "which_is": "Au 0.7 Å from a site of C, with a displaced C atom 2.3 Å from it. Nearest to the guest are 8 C at 2.00 to 2.44 Å."}}, "path": {"about": "Structures and energies here are r²SCAN's as relaxed, before the final single points, and energies count from form A. A letter stands for all of a form's copies by symmetry, and a hop may be taken either way. Up to five of the lowest forms are listed, with those on the path. Other atoms than those named may lie well off their sites.", "forms": {"A": {"r2SCAN_energy_eV": 0.0, "is": "Au 0.4 Å from a site of C, with a displaced C atom 2.4 Å from it. Nearest to the guest are 5 C at 1.93 to 2.00 Å and 1 C at 2.41 Å."}, "B": {"r2SCAN_energy_eV": 0.8, "is": "Au 0.7 Å from a site of C, with a displaced C atom 2.3 Å from it. Nearest to the guest are 8 C at 2.00 to 2.44 Å."}, "C": {"r2SCAN_energy_eV": 0.81, "is": "Au 0.7 Å from a site of C, with a displaced C atom 2.4 Å from it. Nearest to the guest are 8 C at 2.00 to 2.35 Å."}, "D": {"r2SCAN_energy_eV": 0.87, "is": "Au on a site of C, with a displaced C atom 2.5 Å from it. Nearest to the guest are 5 C at 1.90 to 2.03 Å."}, "E": {"r2SCAN_energy_eV": 1.09, "is": "Au 0.5 Å from a site of C, with a displaced C atom 2.0 Å from it. Nearest to the guest are 5 C at 1.95 to 2.02 Å and 3 C at 2.23 to 2.39 Å."}, "F": {"r2SCAN_energy_eV": 1.48, "is": "Au 0.7 Å from a site of C, with a displaced C atom 3.5 Å from it. Nearest to the guest are 7 C at 2.01 to 2.24 Å."}, "G": {"r2SCAN_energy_eV": 1.58, "is": "Au 0.7 Å from a site of C, with a displaced C atom 2.9 Å from it. Nearest to the guest are 7 C at 2.01 to 2.23 Å."}, "H": {"r2SCAN_energy_eV": 1.71, "is": "Au 0.7 Å from a site of C, with a displaced C atom 2.3 Å from it. Nearest to the guest are 8 C at 2.01 to 2.34 Å."}, "I": {"r2SCAN_energy_eV": 1.89, "is": "Au 0.7 Å from a site of C, with a displaced C atom 2.5 Å from it. Nearest to the guest are 7 C at 2.03 to 2.23 Å and 1 C at 2.53 Å."}, "J": {"r2SCAN_energy_eV": 2.31, "is": "Au 0.7 Å from a site of C, with a displaced C atom 2.2 Å from it. Nearest to the guest are 7 C at 1.99 to 2.22 Å."}, "K": {"r2SCAN_energy_eV": 2.42, "is": "Au 0.8 Å from a site of C, with a displaced C atom 2.6 Å from it. Nearest to the guest are 6 C at 2.06 to 2.09 Å."}, "L": {"r2SCAN_energy_eV": 2.91, "is": "Au on a site of C, with a displaced C atom 2.0 Å from it. Nearest to the guest are 5 C at 1.88 to 1.97 Å."}}, "hops": [{"hop": 1, "between": ["A", "D"], "largest_moves": "C by 1.1 Å", "r2SCAN_energies_along_it_eV": [0.0, 0.66, 2.15, 0.97, 0.87]}, {"hop": 2, "between": ["D", "L"], "largest_moves": "C by 0.9 Å and C by 0.8 Å", "r2SCAN_energies_along_it_eV": [0.87, 0.98, 2.49, 3.12, 2.91]}, {"hop": 3, "between": ["L", "E"], "largest_moves": "C by 1.3 Å", "r2SCAN_energies_along_it_eV": [2.91, 3.47, 4.47, 2.2, 1.09]}, {"hop": 4, "between": ["E", "F"], "largest_moves": "C by 1.3 Å", "r2SCAN_energies_along_it_eV": [1.09, 2.78, 5.02, 3.3, 2.25, 1.48], "is_the_highest": true}, {"hop": 5, "between": ["F", "G"], "largest_moves": "C by 0.9 Å and C by 0.8 Å", "r2SCAN_energies_along_it_eV": [1.48, 2.56, 4.24, 3.83, 1.58]}, {"hop": 6, "between": ["I", "G"], "largest_moves": "C by 0.9 Å and C by 0.9 Å", "r2SCAN_energies_along_it_eV": [1.89, 2.19, 2.8, 2.1, 1.58]}, {"hop": 7, "between": ["J", "I"], "largest_moves": "C by 0.6 Å and C by 0.6 Å", "r2SCAN_energies_along_it_eV": [2.31, 2.54, 2.83, 2.22, 1.89]}, {"hop": 8, "between": ["C", "J"], "largest_moves": "C by 0.9 Å", "r2SCAN_energies_along_it_eV": [0.81, 2.05, 2.91, 3.12, 2.31]}, {"hop": 9, "between": ["H", "C"], "largest_moves": "C by 0.9 Å and C by 0.7 Å", "r2SCAN_energies_along_it_eV": [1.71, 2.57, 4.22, 2.41, 0.81]}, {"hop": 10, "between": ["H", "K"], "largest_moves": "C by 0.8 Å", "r2SCAN_energies_along_it_eV": [1.71, 2.2, 2.65, 2.5, 2.42]}, {"hop": 11, "between": ["D", "D"], "largest_moves": "C by 1.4 Å", "r2SCAN_energies_along_it_eV": [0.87, 1.97, 3.38, 4.02, 3.49, 2.0, 0.87]}], "a_sequence_of_hops_that_repeats": [1, 2, 3, 4, 5, 6, 7, 8, 9, 10, 10, 9, 8, 7, 6, 5, 4, 3, 2, 11, 1], "at_the_highest_saddle": "Nearest to the guest are 8 C at 1.96 to 2.40 Å."}, "other_spins_with_energies_over_this_lowest_form": [{"unpaired_electrons": 2, "lowest_form_eV": {"r2SCAN_in_the_smaller_cell": 0.57}, "top_of_its_path_eV": {"r2SCAN_in_the_smaller_cell": 5.49}}], "r2SCAN_as_relaxed_by_sites_in_the_supercell_eV": {"128": 5.26, "432": 5.02, "128, for the larger cell's form and saddle": 5.26}, "structures": {"about": "The cells are the host's r²SCAN ones. The atoms are those within 4.5 Å of the guest, in Å from it, as r²SCAN relaxed them. The saddle needn't lie beside the lowest form.", "space_group": "Fd-3m (227)", "conventional_cell_ang": [[3.56, 0.0, 0.0], [0.0, 3.56, 0.0], [0.0, 0.0, 3.56]], "supercell_ang": [[0.0, 10.68, 10.68], [10.68, 0.0, 10.68], [10.68, 10.68, 0.0]], "lowest_form": ["Au 0.00 0.00 0.00", "C -1.24 1.24 0.82", "C 0.82 1.24 -1.24", "C -1.25 -0.81 -1.25", "C -0.62 -1.33 1.36", "C 1.36 -1.33 -0.62", "C 1.69 0.26 1.69", "C 0.62 -1.75 1.58", "C 1.58 -1.76 0.62", "C -0.22 2.04 1.62", "C 1.62 2.04 -0.22", "C -0.29 -1.60 -2.11", "C -2.11 -1.60 -0.29", "C -2.11 0.30 1.63", "C 1.63 0.30 -2.11", "C 2.49 1.10 0.68", "C 0.68 1.10 2.49", "C -1.24 -2.45 0.61", "C 0.61 -2.45 -1.24", "C -1.23 -0.61 2.49", "C 2.49 -0.61 -1.23", "C -2.01 0.23 -2.01", "C -2.01 2.03 -0.18", "C -0.18 2.03 -2.01", "C 0.69 2.90 0.69", "C -2.94 -0.65 0.67", "C 0.67 -0.65 -2.94", "C -1.09 1.12 -2.88", "C -2.88 1.12 -1.09", "C -1.09 2.90 -1.09", "C -0.22 -3.30 -0.22", "C -0.21 0.20 3.36", "C 3.36 0.20 -0.21", "C 2.56 -0.66 2.56", "C -0.20 3.79 -0.20", "C -0.21 0.23 -3.79", "C -3.79 0.23 -0.21", "C 0.92 -2.58 2.64", "C 2.64 -2.58 0.92", "C -1.09 2.92 2.50", "C 2.50 2.92 -1.09", "C -1.14 -2.48 -2.95", "C -2.95 -2.48 -1.14", "C -2.95 1.15 2.50", "C 2.50 1.15 -2.95", "C -2.90 -0.67 -2.90", "C 3.47 -1.57 1.70", "C 1.70 -1.57 3.47", "C 0.69 2.92 -2.90", "C -2.90 2.92 0.69", "C -2.01 -3.34 1.57", "C 1.57 -3.34 -2.01", "C -2.02 -1.55 3.37", "C 3.37 -1.55 -2.02", "C 3.38 2.00 1.59", "C 1.59 2.00 3.38", "C 1.73 -3.50 1.73", "C 0.72 -4.23 0.72", "C 0.70 -0.68 4.26", "C 4.26 -0.68 0.70", "C -3.79 -1.55 1.58", "C 1.58 -1.55 -3.79", "C -2.01 -3.35 -2.01", "C 1.58 3.78 1.58", "C 3.38 2.01 -1.99", "C -1.99 2.01 3.38"], "highest_saddle": ["Au 0.00 0.00 0.00", "C -0.59 -1.79 0.54", "C 1.33 1.30 -0.63", "C -0.66 1.27 1.37", "C 1.37 -0.70 1.39", "C -1.49 0.42 -1.43", "C 0.36 -1.50 -1.57", "C -1.81 -1.40 0.27", "C 0.36 -2.35 -0.27", "C 0.37 2.13 -1.44", "C -1.47 2.12 0.41", "C 2.20 0.33 -1.42", "C -1.46 0.27 2.19", "C -0.55 1.23 -2.31", "C -2.37 1.24 -0.50", "C 1.31 -0.59 -2.32", "C 2.33 -1.41 0.44", "C -2.43 -0.58 1.31", "C 1.67 -2.26 -0.50", "C 0.50 -1.59 2.34", "C 2.14 2.08 0.38", "C 0.34 2.07 2.18", "C -0.54 2.98 -0.50", "C -0.36 -2.60 1.62", "C 2.16 0.28 2.20", "C -0.51 -0.63 3.09", "C 3.13 -0.53 -0.49", "C 0.36 0.31 -3.17", "C -2.33 -0.57 -2.28", "C -3.27 0.33 0.39", "C -0.56 -2.39 -2.34", "C -2.45 -2.35 -0.60", "C 1.24 2.96 1.28", "C 3.03 1.19 1.29", "C 1.24 1.17 3.07", "C 0.22 -3.59 0.54", "C -1.45 -1.48 -3.18", "C -1.48 -3.28 -1.39", "C -3.29 -1.47 -1.45", "C 0.35 3.86 0.40", "C 1.25 3.00 -2.30", "C 0.36 0.28 3.97", "C 3.97 0.33 0.40", "C 3.07 1.20 -2.30", "C -2.34 3.00 1.30", "C -2.33 1.17 3.09", "C -1.43 2.10 -3.19", "C -3.24 2.11 -1.38", "C -0.54 -0.59 -4.06", "C 2.18 -1.49 -3.19", "C 3.11 -2.40 1.32", "C 2.24 -3.28 -1.37", "C -3.26 -1.49 2.20", "C -4.14 -0.58 -0.51", "C 1.34 -2.42 3.18", "C -1.45 -3.31 2.28", "C 3.04 2.98 -0.50", "C -0.54 2.97 3.08", "C -1.43 3.86 -1.38", "C -0.64 -4.28 -0.44", "C 2.15 2.09 -3.17", "C 3.06 -0.60 3.10", "C -3.22 2.08 2.18", "C -2.32 2.98 -2.28", "C 1.25 1.19 -4.06", "C 3.97 -1.47 -1.39", "C -1.42 -1.50 3.98", "C -4.13 1.20 1.29"]}, "warnings_in_any_run_including_those_set_aside": {"cutoff_below_recommended": "The cutoff of 420 eV is below the recommended 500 eV.", "lost_moment": "An atom or the cell lost its initial magnetic moment.", "neb_end_point": "The last end point has a residual force of 0.677 eV/Å, so the barrier from this end point is underestimated.", "barrier_in_doubt": "The path is highest at an end point, so it has no barrier, to the accuracy of force_tolerance.", "changed_spin": "The magnetic moment of an atom or the cell changed by 0.1 Bohr magnetons between two SCF runs.", "changed_order": "The magnetic order differs from the initial order or from that of an earlier SCF run.", "neb_electronic_states": "The barrier may be based on energies from two different electronic states."}, "run_times": ["a first look at one charge, with several r²SCAN relaxations side by side, in our DFT code (129 atoms): 164 s on 16 vCPUs (AMD EPYC).", "a stretch of the search, which is many r²SCAN relaxations and elastic bands, in our DFT code, 12 runs (129 to 433 atoms): 1,873 to 7,734 s each on 16 vCPUs (AMD EPYC, Intel Xeon).", "r²SCAN single point, in our DFT code, 6 runs (129 atoms): 9 to 23 s each on 16 vCPUs (AMD EPYC, Intel Xeon).", "r²SCAN single point, at the higher cutoff and on the finer mesh, in our DFT code, 2 runs (433 atoms): 74 to 79 s each on 16 vCPUs (AMD EPYC).", "relaxations in r²SCAN and then in HSE06, in our DFT code (129 atoms): 72 s on 16 vCPUs (AMD EPYC).", "elastic bands in r²SCAN and then in HSE06, with their ends' relaxations, in our DFT code (129 atoms): 432 s on 16 vCPUs (AMD EPYC).", "HSE06 single point, in our DFT code (129 atoms): 47 s on 16 vCPUs (AMD EPYC).", "r²SCAN single points that test a closed shell against spin-polarised states, in our DFT code (433 atoms): 304 s on 16 vCPUs (AMD EPYC).", "r²SCAN and HSE06 single points that test a closed shell against spin-polarised states, in our DFT code, 2 runs (129 atoms): 211 to 242 s each on 16 vCPUs (AMD EPYC)."]}